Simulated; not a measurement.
{"formula": "CaAuF5", "space_group": "P-1", "property": "band gap under pressure", "method": {"name": "r²SCAN, from cells of slightly less and more volume with the shape and atoms relaxed, at 0 K", "program": "dft", "known_error": "In our tests of r²SCAN on nine mostly stiff crystals without moments, the gap's dE/d ln V was on average 1.0 eV from the measured one and its dE/dP 7 meV per GPa, though a soft crystal's error per GPa can be many times that."}, "notes": ["The slopes leave out spin–orbit coupling, which can change them.", "The remaining notes are on the crystal's structure and ground state.", "In our tests on compounds of Rh, Ir, Pd, Pt or Au with oxygen or a halogen, the gap in r²SCAN was typically 30 to 50% narrower than HSE06's, which may itself be too wide.", "With spin–orbit coupling a gap in r²SCAN is usually too narrow, so it needn't be nearer the real one than the gap without."], "caution": "Some of these results are doubtful; see the notes after them.", "values": {"gap_slope_with_pressure_meV_per_GPa": null, "gap_slope_with_log_volume_eV": null, "least_direct_gap_slope_with_log_volume_eV": -0.56, "hydrostatic_bulk_modulus_GPa": 17.0}, "structure": {"cell": {"a": 4.29, "b": 5.083, "c": 5.957, "alpha": 93.4, "beta": 101.71, "gamma": 109.5}, "sites": [["Ca", "1a", 0, 0, 0], ["Au", "1g", 0, 0.5, 0.5], ["F", "1d", 0.5, 0, 0], ["F", "2i", 0.1045, 0.3839, 0.7992], ["F", "2i", 0.2023, 0.2574, 0.3706]], "relaxed_in": "r²SCAN", "starting_structure": "a calculated one, made by putting other elements into a structure from the Materials Project or the Crystallography Open Database and relaxing it with the learned potential PET-OMat"}, "ground_state": {"method": "r²SCAN", "program": "dft", "energy_above_hull_meV_per_atom": 68, "band_gap_eV": 2.97, "band_gap_with_spin_orbit_eV": 2.86, "magnetic_order": "none"}, "notes_on_the_results": {"notes": ["With 2% less and more volume (steps of 0.02 in ln V), and the shape and atoms relaxed, the pressure changes by +0.36 and −0.32 GPa, which is a bulk modulus of 17.0 GPa. Each 1% of volume changes a by 0.12%, b by 0.82% and c by −0.02%, and the angles too.", "The r²SCAN gap changes by −31 meV when squeezed and by +21 meV when stretched. Those make no single slope, as the top of the valence bands moves to another k-point when stretched. The squeezed side alone gives a dE/d ln V of 1.53 eV and the stretched side 1.04, and neither counts as a result.", "The least direct gap changes by +10 meV when squeezed and by −12 meV when stretched, so its dE/d ln V is −0.56 eV and its dE/dP is 32.8 meV per GPa.", "A slope of under 1 eV in the volume is within the method's error, so even its sign is unsure."]}, "run_times": {"this_property": ["r²SCAN relaxation in a fixed cell, 11 runs (7 atoms, 360 k-points): from 10 s (1 step) to 18 s (4 steps) on 16 vCPUs, summing to 2.5 min.", "r²SCAN single point with band energies, 3 runs (7 atoms, 80 k-points): from 15 s (bands at 117 k-points) to 16 s (bands at 116 k-points) on 4 vCPUs (AMD EPYC), summing to 47 s.", "Together these used 44 vCPU-minutes."]}}